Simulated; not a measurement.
{"formula": "CsPbI3", "space_group": "Pm-3m", "property": "Bader charges", "method": {"name": "r²SCAN+rVV10, with Bader's analysis of the density", "program": "our DFT code", "known_error": "In our tests on over 100 crystals, our DFT code's and VASP's mean charges of an element differed by 0.01 e in the median, and by about 0.3 e at most, in perchlorates, where our DFT code's match a calculation with all the electrons."}, "notes": ["A Bader charge is not an oxidation state: in a salt it's usually smaller, and in an alloy it also counts how the atoms share the space.", "Our own script averages the atoms' charges, and gives any maximum of the density on a bond between two like atoms of a non-metal or metalloid to those atoms.", "The values leave out spin–orbit coupling.", "The remaining notes are on the crystal's structure and ground state.", "A real form can lie above another if it is made at high pressure or temperature. DFT can also misrank two forms, as r²SCAN puts rutile above anatase, and hcp Co above bcc.", "The ground state's two gaps alone don't show whether spin–orbit coupling has inverted the bands.", "Without spin–orbit coupling, the gap in r²SCAN+rVV10 of a compound of Pb, Bi or Po can be far wider than the real one, as it is in PbTe and Bi₂Te₃.", "With spin–orbit coupling a gap in r²SCAN+rVV10 is usually too narrow, unless the bands are inverted, so it needn't be nearer the real one than the gap without."], "values": {"mean_charges_e": {"Cs": 0.88, "Pb": 0.99, "I": -0.63}, "mean_basin_volumes_Å3": {"Cs": 47.7, "Pb": 25.2, "I": 56.4}}, "structure": {"cell": {"a": 6.269}, "sites": [["Cs", "1a", 0, 0, 0], ["Pb", "1b", 0.5, 0.5, 0.5], ["I", "3c", 0, 0.5, 0.5]], "relaxed_in": "r²SCAN+rVV10", "starting_structure": "a calculated one from the Materials Project"}, "ground_state": {"method": "r²SCAN+rVV10", "program": "our DFT code", "energy_above_hull_meV_per_atom": 59, "magnetic_order": "none"}, "notes_on_the_results": {"notes": ["The remaining notes are on the crystal's structure and ground state.", "The crystal lies 59 meV per atom above another structure of this formula, a measured one (COD 4127358) in space group Pnma."]}, "run_times": {"this_property": ["Our DFT code, r²SCAN+rVV10 single point with Bader charges (5 atoms, 256 k-points): 10 s on 4 vCPUs (AMD EPYC)."]}}